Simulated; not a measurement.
{"material": "amorphous Al₂Ti₂O₇ on Si", "family": "amorphous insulators on silicon, germanium and other cubic channels", "design": {"channel": "Si", "host": "Ti", "guest": "Al", "share": 0.5, "nitrogen": 0}, "what": "one periodic stack of amorphous Al₂Ti₂O₇ and Si(001), with two interfaces", "formula": "Al22Ti22O93Si88", "method": "A stack is periodic, with two abrupt interfaces on Si(001), and has no native oxide, interlayer, hydrogen or fixed charge. The insulator has just enough extra anions to take the electrons of the faces' cut bonds. The insulator was melted and quenched between the faces by the learned potential PET-MAD, with every mass set to 25 u, under restraints that keep the channel whole, its back bonds free of anions, the anions apart and the film unpolarised. Then r²SCAN relaxed it for up to about eight steps at one k-point, with the channel's inner planes held, and lined up the two sides by the potentials at their atoms. The insulator's edges are medians over 6 cells of the glass alone, which PET-MAD quenched and r²SCAN relaxed. They are from PBE0 with 1/ε∞ of exact exchange, in one snapshot of PET-MAD's zero-point and 300 K vibrations. The channel's edges are HSE06's at r²SCAN's lattice, with the valence edge raised as spin–orbit coupling raises r²SCAN's. The code is our DFT code, but for the channel's lattice and spin–orbit shift and the glass's ε∞, which are VASP's.", "check_against_measurements": {"summary": "This method failed its check, against internal photoemission from one group on 12 channels and photoemission from seven groups on silicon. Between channels, a change in the insulator's conduction edge over the channel's valence edge was 0.68 eV off (root mean square), where 0.5 was allowed and predicting no change gives 0.70. A change of insulator was 0.69 eV off for electrons, against 0.64, and 0.87 for holes, against 0.92. Without silica, both were about twice as far off as predicting no change. Against internal photoemission, the conduction edges of insulators other than silica lay 0.5 eV too low on silicon, on average, and 0.5 eV too high on germanium. Barriers for holes were 0.7 eV too high on average, and Al₂O₃'s and HfO₂'s on silicon 0.9 to 2.3 eV too high. Nine of the alloy channels weren't compared, SiGe among them. The channel's gap, which the barrier for electrons subtracts, is unchecked, as are the density, the permittivity and the bonds.", "properties": {}}, "caveats": ["The potential feels no long-range field, and it sets where the ions near the interface end up, and so the interface's dipole. Melting eight pairs again in r²SCAN moved their mean barriers by up to 0.7 eV, and the standard errors leave that out.", "A stack has a gap if r²SCAN gives it over 0.3 eV at its one k-point. The others are averaged in, and the mean is unsound if they are the majority.", "By our own rule, a cell is partly crystallised if its cations' strongest Bragg peak is over half a perfect crystal's. Glassy ones have 0.15 to 0.4 of it, and some lie between.", "The hybrid's gaps of these glasses can miss those of real films by about 2 eV either way. Silica's is 9.9 eV against a measured 8.9 (Afanas'ev and Stesmans, 2000)."], "against_photoemission": "This very pair wasn't compared. In the check's Al₂O₃ on Si, the insulator's conduction edge over the channel's valence edge is 1.37 eV below the median of 4 series of measurements (whose values span 0.6 eV), and the barrier for holes is 1.87 eV above the median of 6 series of measurements (whose values span 1.0 eV). In the check's Al₂Hf₂O₇ on Si, the insulator's conduction edge over the channel's valence edge is 0.76 eV below one group's measured value, and the barrier for holes is 1.77 eV above one group's measured value. In the check's AlLaO₃ on Si, the insulator's conduction edge over the channel's valence edge is within 0.1 eV of one group's measured value, and the barrier for holes is 0.36 eV above what follows from that group's gap of the insulator. In the check's TiO₂ on Si, the barrier for holes is 1.13 eV above one group's measured value. This design may miss by another amount.", "this_stack": {"electron_barrier_ev": 0.41, "hole_barrier_ev": 4.043, "r2scan_gap_at_one_k_point_ev": 0.409}, "mean_of_all_stacks": {"electron_barrier_ev": null, "hole_barrier_ev": null, "percent_with_a_gap": 10.0}, "partly_crystallised": false, "strongest_bragg_peak_of_the_cations": 0.221, "mean_atom_of_the_channel_faces": {"bonds_to_insulator_anions": 2.0, "bonds_to_insulator_cations": 0.0, "bonds_along_the_face": 0.0, "share_with_under_four_bonds": 0.0}, "largest_force_left_ev_angstrom": 0.157, "quench_ps": 14.4, "structure_from_learned_potential": {"lattice_angstrom": [[10.88, 0.0, 0.0], [0.0, 10.88, 0.0], [0.0, 0.0, 30.555]], "sites_fractional": [["Si", 0.0238, 0.0052, 0.4492], ["Si", 0.2248, 0.2198, 0.4481], ["Si", 0.0104, 0.5152, 0.4453], ["Si", 0.2176, 0.7236, 0.4427], ["Si", 0.5161, 0.0165, 0.4419], ["Si", 0.7169, 0.2282, 0.4438], ["Si", 0.5203, 0.5124, 0.4456], ["Si", 0.7263, 0.7221, 0.4458], ["Si", 0.1206, 0.3677, 0.4037], ["Si", 0.3693, 0.1234, 0.4006], ["Si", 0.1215, 0.8723, 0.3989], ["Si", 0.3706, 0.6179, 0.4031], ["Si", 0.6201, 0.3721, 0.3979], ["Si", 0.8759, 0.1194, 0.4061], ["Si", 0.6239, 0.8686, 0.4012], ["Si", 0.8695, 0.6205, 0.4003], ["Si", 0.995, 0.2465, 0.3582], ["Si", 0.2488, 0.9969, 0.3557], ["Si", 0.9945, 0.7476, 0.3559], ["Si", 0.2471, 0.493, 0.3578], ["Si", 0.4934, 0.2478, 0.3553], ["Si", 0.7512, 0.9977, 0.3581], ["Si", 0.495, 0.7464, 0.3572], ["Si", 0.7487, 0.4966, 0.3552], ["Si", 0.125, 0.125, 0.3116], ["Si", 0.375, 0.375, 0.3116], ["Si", 0.125, 0.625, 0.3116], ["Si", 0.375, 0.875, 0.3116], ["Si", 0.625, 0.125, 0.3116], ["Si", 0.875, 0.375, 0.3116], ["Si", 0.625, 0.625, 0.3116], ["Si", 0.875, 0.875, 0.3116], ["Si", 0.0, 0.0, 0.2671], ["Si", 0.25, 0.25, 0.2671], ["Si", 0.0, 0.5, 0.2671], ["Si", 0.25, 0.75, 0.2671], ["Si", 0.5, 0.0, 0.2671], ["Si", 0.75, 0.25, 0.2671], ["Si", 0.5, 0.5, 0.2671], ["Si", 0.75, 0.75, 0.2671], ["Si", 0.125, 0.375, 0.2225], ["Si", 0.375, 0.125, 0.2225], ["Si", 0.125, 0.875, 0.2225], ["Si", 0.375, 0.625, 0.2225], ["Si", 0.625, 0.375, 0.2225], ["Si", 0.875, 0.125, 0.2225], ["Si", 0.625, 0.875, 0.2225], ["Si", 0.875, 0.625, 0.2225], ["Si", 0.0, 0.25, 0.178], ["Si", 0.25, 0.0, 0.178], ["Si", 0.0, 0.75, 0.178], ["Si", 0.25, 0.5, 0.178], ["Si", 0.5, 0.25, 0.178], ["Si", 0.75, 0.0, 0.178], ["Si", 0.5, 0.75, 0.178], ["Si", 0.75, 0.5, 0.178], ["Si", 0.125, 0.125, 0.1335], ["Si", 0.375, 0.375, 0.1335], ["Si", 0.125, 0.625, 0.1335], ["Si", 0.375, 0.875, 0.1335], ["Si", 0.625, 0.125, 0.1335], ["Si", 0.875, 0.375, 0.1335], ["Si", 0.625, 0.625, 0.1335], ["Si", 0.875, 0.875, 0.1335], ["Si", 0.0038, 0.9986, 0.0898], ["Si", 0.248, 0.2516, 0.0873], ["Si", 0.0024, 0.4989, 0.0877], ["Si", 0.25, 0.7504, 0.087], ["Si", 0.4946, 0.0047, 0.0881], ["Si", 0.7488, 0.253, 0.0883], ["Si", 0.5015, 0.4991, 0.0888], ["Si", 0.7482, 0.752, 0.0925], ["Si", 0.1252, 0.3762, 0.0403], ["Si", 0.3723, 0.1282, 0.0405], ["Si", 0.1248, 0.8772, 0.0419], ["Si", 0.3794, 0.6248, 0.0438], ["Si", 0.627, 0.3787, 0.042], ["Si", 0.8836, 0.1303, 0.0477], ["Si", 0.6265, 0.8771, 0.049], ["Si", 0.8723, 0.6311, 0.0487], ["Si", 0.0176, 0.2267, 0.9968], ["Si", 0.2269, 0.02, 0.9954], ["Si", 0.9611, 0.7815, 0.0039], ["Si", 0.2702, 0.4887, 0.9977], ["Si", 0.4765, 0.2799, 0.9978], ["Si", 0.765, 0.994, 0.0082], ["Si", 0.533, 0.731, 0.0039], ["Si", 0.7424, 0.5258, 0.0012], ["Ti", 0.3497, 0.887, 0.5225], ["O", 0.9644, 0.0696, 0.7121], ["Al", 0.4556, 0.2231, 0.8973], ["O", 0.4938, 0.6339, 0.7292], ["Ti", 0.1608, 0.7294, 0.6847], ["O", 0.9565, 0.4704, 0.4925], ["O", 0.1636, 0.2137, 0.695], ["O", 0.7294, 0.3031, 0.4899], ["O", 0.5196, 0.6207, 0.6343], ["Ti", 0.3687, 0.6642, 0.7625], ["O", 0.0333, 0.4394, 0.695], ["O", 0.9446, 0.375, 0.8674], ["O", 0.7252, 0.311, 0.9032], ["O", 0.9729, 0.4448, 0.5955], ["O", 0.2382, 0.2531, 0.5857], ["O", 0.1985, 0.2822, 0.8285], ["O", 0.6282, 0.721, 0.8105], ["O", 0.8424, 0.9102, 0.5659], ["O", 0.113, 0.8759, 0.6668], ["O", 0.2427, 0.9772, 0.8403], ["O", 0.4543, 0.9667, 0.4866], ["Al", 0.933, 0.0238, 0.8636], ["Ti", 0.6796, 0.5522, 0.6152], ["Al", 0.0247, 0.289, 0.7129], ["O", 0.9674, 0.8776, 0.8816], ["Al", 0.7816, 0.8614, 0.6193], ["O", 0.2845, 0.5073, 0.8699], ["Ti", 0.6969, 0.0868, 0.8371], ["O", 0.9174, 0.6213, 0.8007], ["O", 0.3723, 0.3827, 0.983], ["O", 0.9516, 0.2675, 0.9521], ["O", 0.699, 0.0694, 0.9701], ["O", 0.752, 0.1109, 0.7349], ["O", 0.4896, 0.8735, 0.8745], ["O", 0.7979, 0.0797, 0.8886], ["O", 0.9822, 0.7187, 0.9562], ["O", 0.6984, 0.7171, 0.5998], ["O", 0.421, 0.5555, 0.8076], ["O", 0.1897, 0.0044, 0.7452], ["O", 0.448, 0.7871, 0.556], ["O", 0.859, 0.0284, 0.811], ["O", 0.6367, 0.6287, 0.9873], ["O", 0.3213, 0.1446, 0.8927], ["O", 0.2634, 0.7848, 0.488], ["O", 0.7263, 0.775, 0.8952], ["Ti", 0.2823, 0.2259, 0.645], ["Al", 0.5706, 0.7708, 0.9109], ["O", 0.689, 0.4861, 0.561], ["O", 0.1952, 0.0758, 0.6352], ["Al", 0.8683, 0.3722, 0.9209], ["O", 0.1223, 0.1234, 0.9834], ["O", 0.5102, 0.2792, 0.559], ["Al", 0.96, 0.5304, 0.8476], ["O", 0.6273, 0.9268, 0.6173], ["Ti", 0.0162, 0.5255, 0.5461], ["Ti", 0.4574, 0.327, 0.7289], ["Ti", 0.5242, 0.7829, 0.6071], ["O", 0.8315, 0.8026, 0.6679], ["Al", 0.2082, 0.1367, 0.8537], ["O", 0.0107, 0.6749, 0.7135], ["O", 0.0445, 0.1379, 0.8551], ["Ti", 0.1191, 0.0327, 0.6916], ["O", 0.1138, 0.6219, 0.4561], ["Al", 0.1666, 0.0999, 0.5779], ["O", 0.2841, 0.274, 0.4929], ["O", 0.0754, 0.4629, 0.808], ["O", 0.8539, 0.0295, 0.6348], ["O", 0.3886, 0.8159, 0.7945], ["Al", 0.8503, 0.6662, 0.693], ["Al", 0.8922, 0.1083, 0.7631], ["Ti", 0.228, 0.8874, 0.7847], ["Ti", 0.86, 0.0824, 0.5789], ["O", 0.9823, 0.6872, 0.5459], ["O", 0.5478, 0.6193, 0.8889], ["Al", 0.8086, 0.1289, 0.6784], ["O", 0.752, 0.6174, 0.735], ["O", 0.2516, 0.9943, 0.5492], ["Ti", 0.6271, 0.569, 0.7653], ["Al", 0.9313, 0.4226, 0.6505], ["O", 0.2765, 0.9592, 0.9498], ["Al", 0.1997, 0.6145, 0.9032], ["O", 0.5268, 0.2319, 0.9497], ["O", 0.5756, 0.1223, 0.8805], ["O", 0.3704, 0.4657, 0.5888], ["O", 0.1802, 0.4714, 0.5371], ["O", 0.2162, 0.5577, 0.9556], ["O", 0.8177, 0.5427, 0.6539], ["Al", 0.9058, 0.8165, 0.5228], ["Ti", 0.5194, 0.0012, 0.6572], ["O", 0.7382, 0.2037, 0.5803], ["Ti", 0.9119, 0.736, 0.903], ["O", 0.5559, 0.9451, 0.7096], ["O", 0.2689, 0.7609, 0.8946], ["Al", 0.6005, 0.06, 0.7452], ["O", 0.5961, 0.9897, 0.799], ["O", 0.0125, 0.1267, 0.5672], ["O", 0.8333, 0.5855, 0.8794], ["O", 0.4879, 0.17, 0.7367], ["O", 0.4183, 0.8736, 0.6407], ["O", 0.6212, 0.6186, 0.4575], ["Ti", 0.322, 0.9105, 0.8948], ["Al", 0.6574, 0.3534, 0.8514], ["Ti", 0.3818, 0.5194, 0.6417], ["O", 0.4904, 0.4442, 0.4929], ["O", 0.9829, 0.9295, 0.4917], ["O", 0.672, 0.4955, 0.8253], ["O", 0.5903, 0.4133, 0.7444], ["O", 0.4936, 0.7986, 0.9588], ["O", 0.3636, 0.3702, 0.6753], ["Al", 0.5333, 0.8487, 0.8178], ["O", 0.0522, 0.628, 0.881], ["Al", 0.4465, 0.518, 0.8634], ["O", 0.6082, 0.3927, 0.6364], ["Ti", 0.6157, 0.3708, 0.527], ["O", 0.8627, 0.8901, 0.9901], ["Al", 0.693, 0.6377, 0.8565], ["Ti", 0.5983, 0.2437, 0.6138], ["Ti", 0.2567, 0.4433, 0.8076], ["O", 0.7847, 0.7696, 0.4902], ["O", 0.2248, 0.5642, 0.7626], ["O", 0.2614, 0.7751, 0.7288], ["O", 0.1257, 0.1122, 0.4622], ["Ti", 0.3029, 0.369, 0.5428], ["O", 0.4958, 0.3607, 0.8682], ["O", 0.8932, 0.2701, 0.6731], ["O", 0.6503, 0.1399, 0.6596], ["Ti", 0.0537, 0.6292, 0.7713], ["O", 0.4324, 0.1535, 0.6372], ["O", 0.8216, 0.4787, 0.9605], ["O", 0.3424, 0.352, 0.7694], ["Al", 0.0336, 0.2945, 0.8257], ["O", 0.6192, 0.1184, 0.4557], ["O", 0.1108, 0.7785, 0.7952], ["O", 0.9793, 0.2473, 0.7705], ["O", 0.2517, 0.6216, 0.6517], ["Al", 0.6841, 0.1586, 0.9244], ["O", 0.7011, 0.235, 0.8154]]}, "structure_after_r2scan": {"lattice_angstrom": [[10.88, 0.0, 0.0], [0.0, 10.88, 0.0], [0.0, 0.0, 30.555]], "sites_fractional": [["Si", 0.0277, 0.0118, 0.4488], ["Si", 0.228, 0.223, 0.4441], ["Si", 0.0193, 0.5168, 0.4476], ["Si", 0.2219, 0.7304, 0.4424], ["Si", 0.5199, 0.0229, 0.4432], ["Si", 0.7176, 0.2348, 0.4425], ["Si", 0.5177, 0.5211, 0.4448], ["Si", 0.7334, 0.72, 0.4478], ["Si", 0.1216, 0.3712, 0.4028], ["Si", 0.3734, 0.1228, 0.3997], ["Si", 0.1219, 0.876, 0.3991], ["Si", 0.3717, 0.6254, 0.4021], ["Si", 0.6163, 0.3757, 0.3979], ["Si", 0.877, 0.1239, 0.4065], ["Si", 0.6275, 0.8698, 0.4043], ["Si", 0.8731, 0.6179, 0.4022], ["Si", 0.9959, 0.2481, 0.3576], ["Si", 0.2498, 0.9975, 0.3552], ["Si", 0.9954, 0.7474, 0.3564], ["Si", 0.2491, 0.4959, 0.3572], ["Si", 0.4944, 0.2488, 0.3546], ["Si", 0.7521, 0.9986, 0.3588], ["Si", 0.4999, 0.7509, 0.3574], ["Si", 0.7498, 0.498, 0.3556], ["Si", 0.125, 0.125, 0.3116], ["Si", 0.375, 0.375, 0.3116], ["Si", 0.125, 0.625, 0.3116], ["Si", 0.375, 0.875, 0.3116], ["Si", 0.625, 0.125, 0.3116], ["Si", 0.875, 0.375, 0.3116], ["Si", 0.625, 0.625, 0.3116], ["Si", 0.875, 0.875, 0.3116], ["Si", 0.0, 0.0, 0.2671], ["Si", 0.25, 0.25, 0.2671], ["Si", 0.0, 0.5, 0.2671], ["Si", 0.25, 0.75, 0.2671], ["Si", 0.5, 0.0, 0.2671], ["Si", 0.75, 0.25, 0.2671], ["Si", 0.5, 0.5, 0.2671], ["Si", 0.75, 0.75, 0.2671], ["Si", 0.125, 0.375, 0.2225], ["Si", 0.375, 0.125, 0.2225], ["Si", 0.125, 0.875, 0.2225], ["Si", 0.375, 0.625, 0.2225], ["Si", 0.625, 0.375, 0.2225], ["Si", 0.875, 0.125, 0.2225], ["Si", 0.625, 0.875, 0.2225], ["Si", 0.875, 0.625, 0.2225], ["Si", 0.0, 0.25, 0.178], ["Si", 0.25, 0.0, 0.178], ["Si", 0.0, 0.75, 0.178], ["Si", 0.25, 0.5, 0.178], ["Si", 0.5, 0.25, 0.178], ["Si", 0.75, 0.0, 0.178], ["Si", 0.5, 0.75, 0.178], ["Si", 0.75, 0.5, 0.178], ["Si", 0.125, 0.125, 0.1335], ["Si", 0.375, 0.375, 0.1335], ["Si", 0.125, 0.625, 0.1335], ["Si", 0.375, 0.875, 0.1335], ["Si", 0.625, 0.125, 0.1335], ["Si", 0.875, 0.375, 0.1335], ["Si", 0.625, 0.625, 0.1335], ["Si", 0.875, 0.875, 0.1335], ["Si", 0.0041, 0.998, 0.0899], ["Si", 0.2494, 0.2504, 0.0871], ["Si", 0.0022, 0.4989, 0.0875], ["Si", 0.2507, 0.7499, 0.0869], ["Si", 0.4958, 0.0035, 0.0881], ["Si", 0.7497, 0.253, 0.0881], ["Si", 0.5023, 0.4997, 0.0881], ["Si", 0.7492, 0.7508, 0.0916], ["Si", 0.1263, 0.3757, 0.0404], ["Si", 0.3748, 0.1273, 0.0398], ["Si", 0.1254, 0.8765, 0.0416], ["Si", 0.3793, 0.6256, 0.0425], ["Si", 0.6309, 0.3808, 0.0408], ["Si", 0.8841, 0.1295, 0.0476], ["Si", 0.6274, 0.8775, 0.048], ["Si", 0.8739, 0.6303, 0.0469], ["Si", 0.0191, 0.2264, 0.9976], ["Si", 0.226, 0.0211, 0.996], ["Si", 0.9637, 0.781, 0.0025], ["Si", 0.2727, 0.4847, 0.9976], ["Si", 0.4806, 0.28, 0.9981], ["Si", 0.7685, 0.9923, 0.0077], ["Si", 0.5319, 0.7339, 0.0027], ["Si", 0.7424, 0.5304, 0.9982], ["Ti", 0.3595, 0.8869, 0.5239], ["O", 0.9761, 0.0755, 0.714], ["Al", 0.46, 0.2262, 0.8981], ["O", 0.4946, 0.6244, 0.7257], ["Ti", 0.1743, 0.7622, 0.6798], ["O", 0.9814, 0.4707, 0.4972], ["O", 0.1632, 0.231, 0.7127], ["O", 0.737, 0.3203, 0.4868], ["O", 0.5294, 0.619, 0.628], ["Ti", 0.3705, 0.6578, 0.7602], ["O", 0.0277, 0.4619, 0.71], ["O", 0.9557, 0.3815, 0.8677], ["O", 0.7336, 0.3102, 0.9009], ["O", 0.0159, 0.4586, 0.6024], ["O", 0.2836, 0.2442, 0.5709], ["O", 0.2074, 0.2707, 0.8284], ["O", 0.6356, 0.7226, 0.8078], ["O", 0.8674, 0.9073, 0.5675], ["O", 0.1495, 0.9154, 0.6649], ["O", 0.2475, 0.9663, 0.8448], ["O", 0.4542, 0.9793, 0.4886], ["Al", 0.9353, 0.0224, 0.8641], ["Ti", 0.7007, 0.5605, 0.6145], ["Al", 0.024, 0.3035, 0.7233], ["O", 0.9748, 0.8761, 0.8798], ["Al", 0.7976, 0.8744, 0.62], ["O", 0.2926, 0.5027, 0.8674], ["Ti", 0.6969, 0.0851, 0.8373], ["O", 0.9382, 0.5992, 0.7894], ["O", 0.3757, 0.3804, 0.982], ["O", 0.9501, 0.2719, 0.9537], ["O", 0.7035, 0.0679, 0.9691], ["O", 0.764, 0.1167, 0.7339], ["O", 0.4995, 0.8721, 0.873], ["O", 0.7996, 0.0782, 0.8881], ["O", 0.988, 0.7174, 0.9548], ["O", 0.7134, 0.7295, 0.6034], ["O", 0.4308, 0.5581, 0.8061], ["O", 0.1923, 0.0019, 0.7519], ["O", 0.4687, 0.7877, 0.5543], ["O", 0.8614, 0.0249, 0.8116], ["O", 0.6357, 0.6332, 0.9845], ["O", 0.3273, 0.1462, 0.8945], ["O", 0.2716, 0.7888, 0.4883], ["O", 0.7341, 0.7724, 0.8951], ["Ti", 0.3392, 0.2646, 0.63], ["Al", 0.5789, 0.7707, 0.9109], ["O", 0.7173, 0.5097, 0.5587], ["O", 0.2276, 0.1375, 0.6393], ["Al", 0.8737, 0.3748, 0.9202], ["O", 0.1221, 0.1235, 0.9819], ["O", 0.5478, 0.3079, 0.5559], ["Al", 0.9766, 0.533, 0.8423], ["O", 0.6449, 0.9408, 0.6124], ["Ti", 0.0489, 0.5314, 0.5487], ["Ti", 0.4736, 0.3225, 0.7306], ["Ti", 0.5407, 0.7918, 0.6058], ["O", 0.8384, 0.8232, 0.6705], ["Al", 0.2145, 0.1277, 0.8562], ["O", 0.0274, 0.6948, 0.7065], ["O", 0.05, 0.1347, 0.8576], ["Ti", 0.1433, 0.0691, 0.6998], ["O", 0.1189, 0.6282, 0.4562], ["Al", 0.1982, 0.1057, 0.5816], ["O", 0.2938, 0.2895, 0.4862], ["O", 0.0927, 0.4502, 0.8064], ["O", 0.8779, 0.0389, 0.6339], ["O", 0.3954, 0.8123, 0.7926], ["Al", 0.8612, 0.6845, 0.693], ["Al", 0.8984, 0.1061, 0.7647], ["Ti", 0.2308, 0.8741, 0.7883], ["Ti", 0.8934, 0.0806, 0.5772], ["O", 0.0076, 0.6907, 0.5459], ["O", 0.555, 0.6212, 0.8872], ["Al", 0.8354, 0.1367, 0.6789], ["O", 0.7545, 0.6274, 0.732], ["O", 0.2673, 0.9787, 0.5588], ["Ti", 0.6336, 0.57, 0.763], ["Al", 0.9528, 0.4394, 0.6553], ["O", 0.2736, 0.9568, 0.95], ["Al", 0.2068, 0.6074, 0.9022], ["O", 0.5351, 0.2348, 0.9497], ["O", 0.5794, 0.1246, 0.8802], ["O", 0.3647, 0.4328, 0.601], ["O", 0.2156, 0.4888, 0.5358], ["O", 0.2183, 0.5477, 0.954], ["O", 0.8414, 0.5603, 0.6534], ["Al", 0.9223, 0.8162, 0.5226], ["Ti", 0.5452, 0.0147, 0.654], ["O", 0.7765, 0.2042, 0.5767], ["Ti", 0.9201, 0.7345, 0.901], ["O", 0.5904, 0.9458, 0.7036], ["O", 0.2823, 0.7508, 0.8954], ["Al", 0.6158, 0.0576, 0.7427], ["O", 0.6009, 0.9891, 0.7963], ["O", 0.0449, 0.1302, 0.5698], ["O", 0.8469, 0.5979, 0.8687], ["O", 0.5019, 0.1616, 0.7271], ["O", 0.4388, 0.8882, 0.6383], ["O", 0.6294, 0.6131, 0.4613], ["Ti", 0.3316, 0.9012, 0.8978], ["Al", 0.6621, 0.3532, 0.8502], ["Ti", 0.3913, 0.532, 0.6463], ["O", 0.4809, 0.4618, 0.4949], ["O", 0.9884, 0.9377, 0.4923], ["O", 0.6749, 0.4956, 0.8238], ["O", 0.6081, 0.4116, 0.7425], ["O", 0.4931, 0.8024, 0.9568], ["O", 0.386, 0.3803, 0.6795], ["Al", 0.5376, 0.8479, 0.8165], ["O", 0.0626, 0.6271, 0.8786], ["Al", 0.4554, 0.519, 0.8618], ["O", 0.6535, 0.3995, 0.6343], ["Ti", 0.6344, 0.4068, 0.5218], ["O", 0.865, 0.8887, 0.9884], ["Al", 0.6982, 0.6407, 0.8542], ["Ti", 0.6418, 0.2524, 0.6092], ["Ti", 0.2701, 0.43, 0.8078], ["O", 0.7988, 0.7642, 0.4919], ["O", 0.2438, 0.5394, 0.7572], ["O", 0.2718, 0.7752, 0.726], ["O", 0.1318, 0.1173, 0.4621], ["Ti", 0.3353, 0.38, 0.5335], ["O", 0.5026, 0.3621, 0.8679], ["O", 0.9153, 0.2859, 0.6768], ["O", 0.681, 0.1504, 0.6564], ["Ti", 0.0679, 0.5932, 0.757], ["O", 0.4761, 0.1734, 0.6265], ["O", 0.8167, 0.4904, 0.9547], ["O", 0.3772, 0.3358, 0.7772], ["Al", 0.0425, 0.29, 0.829], ["O", 0.6215, 0.1266, 0.4578], ["O", 0.1369, 0.7451, 0.7915], ["O", 0.9717, 0.2492, 0.7766], ["O", 0.2652, 0.6376, 0.6497], ["Al", 0.6886, 0.1603, 0.9245], ["O", 0.6978, 0.2318, 0.8141]]}, "definitions": "The barrier for holes is the channel's valence edge less the insulator's, and that for electrons is the insulator's conduction edge less the channel's. By our own rule, the glass's valence edge passes over one filled level for every 20 anions, which in oxides usually puts it 0.2 to 0.7 eV under the highest, and with nitrogen can put it further. Its conduction edge passes over up to as many empty levels that are spread over fewer than ten atoms.", "notes_on_the_results": {"why_null": "Most of this design's stacks have no gap, so charge can cross their interfaces and pin the line-up. The mean barriers are left null, as are those of each stack with no gap."}, "run_times": ["r²SCAN and HSE06 on the channel's crystal in our DFT code (8 atoms): 26 s on 16 vCPUs (Intel Xeon).", "melt, quench and vibrations of the glass with PET-MAD, 6 runs (110 atoms): 818 to 1,363 s each on 4 vCPUs (Intel Xeon).", "r²SCAN relaxation of the glass in our DFT code, 6 runs (110 atoms): 114 to 442 s each on 16 vCPUs (AMD EPYC, Intel Xeon).", "levels of the glass in our DFT code, once with HSE06 and twice with dielectric-dependent PBE0, 6 runs (110 atoms): 258 to 387 s each on 16 vCPUs (AMD EPYC, Intel Xeon).", "melt and quench of the insulator on the channel with PET-MAD, 10 runs (225 atoms): 564 to 2,998 s each on 16 vCPUs (AMD EPYC, Intel Xeon).", "r²SCAN relaxation of the stack in our DFT code, 10 runs (225 atoms): 128 to 226 s each on 16 vCPUs (AMD EPYC, Intel Xeon)."]}